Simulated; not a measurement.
{"formula": "ZnInON", "space_group": "Pca2_1", "property": "refractive index and optical absorption", "method": {"name": "r²SCAN by independent particles, moved to HSE06's gap, without excitons, local fields, phonons or spin–orbit coupling", "program": "dft", "known_error": "In our tests on 54 crystals with direct gaps over 1.2 eV, it missed the refractive index measured below the gap by 3% on average, while Abbe numbers were about a quarter too high, and absorption near the edge was often only half the measured."}, "notes": ["The onsets share the error of HSE06's gap. In our tests on 150 semiconductors to which it gave 1 to 4 eV, HSE06 missed the measured gap by 0.3 eV on average, and was up to about 1 eV too narrow in ionic ones.", "The remaining notes are on the crystal's structure and ground state.", "The gap of an oxide of Zn, Cd, In or tetravalent Sn in r²SCAN is often half the real one."], "caution": "Some of these results are doubtful; see the notes after them.", "values": {"refractive_index_at_long_wavelengths": 2.37, "electronic_permittivity": 5.63, "refractive_index_at_589_nm": 2.43, "refractive_index_at_589_nm_by_polarisation": {"along a": 2.41, "along b": 2.41, "along c": 2.46}, "birefringence_at_long_wavelengths": 0.08, "birefringence_at_589_nm": 0.052, "abbe_number": null, "onset_of_direct_absorption_at_1_per_μm_eV": 1.36, "onset_above_band_gap_eV": 0.02, "onset_of_direct_absorption_at_10_per_μm_eV": 2.2, "direct_absorption_at_589_nm_per_μm": 9.4, "efficiency_of_an_ideal_solar_cell_0.5_μm_thick_by_direct_absorption_percent": 32.9}, "structure": {"cell": {"a": 5.875, "b": 6.817, "c": 5.464}, "sites": [["Zn", "4a", 0.0842, 0.1222, 0], ["In", "4a", 0.0801, 0.6324, 0.0019], ["O", "4a", 0.0925, 0.1096, 0.6263], ["N", "4a", 0.0721, 0.6387, 0.6116]], "relaxed_in": "r²SCAN", "starting_structure": "a calculated one from the Open Quantum Materials Database"}, "ground_state": {"method": "r²SCAN", "program": "dft", "energy_above_hull_meV_per_atom": 33, "magnetic_order": "none"}, "notes_on_the_results": {"notes": ["Every transition is moved up by 0.82 eV, which makes the least direct gap 1.34 eV, as in HSE06. That is also its band gap.", "The transition across r²SCAN's least direct gap, at Γ, is allowed: its Kane energy 2|p|²/m is 4.45 eV, as a mean over polarisations (6.3 along a, 0.00 along b and 7.0 along c). That is summed over the 2 transitions within about 0.03 eV of the lowest. Another strong transition lies only 0.09 eV higher, and isn't counted.", "Some polarisation reaches 1 per μm at 1.34 eV, and at 1.43 eV all of them do, a spread of 0.09 eV. By axis, it is first reached at 1.34 eV along a, 1.43 eV along b and 1.35 eV along c.", "Up to 8 eV, the mean ε₂, smoothed, has peaks of 2.2 at 3.4 eV, 4.6 at 6.3 eV and 4.3 at 7.6 eV.", "Light of 589 nm lies above the direct gap, so the index there is the real part of a complex one, which we haven't tested and which can change fast with the wavelength. The mean index doesn't rise from 656 nm to 486, where it is 2.49 and 2.33, so it has no Abbe number.", "Sunlight (AM1.5G) offers 35.0 mA/cm² above the band gap of 1.34 eV, of which a film 500 nm thick on a mirror, with no reflection at its front, absorbs 34.2. With only the radiative loss of a perfect absorber with that gap, a film's efficiency would be 32.9%. That is as uncertain as the absorption near the edge.", "The shift exceeds the gap that it corrects, so the strength of the absorption near the edge is uncertain."]}, "run_times": {"this_property": ["HSE06 single point (16 atoms, 90 k-points): 31 s on 16 vCPUs (AMD EPYC).", "r²SCAN single point with independent-particle optics, 2 runs (16 atoms, 150 k-points): 26 s (1 k-point for the optics, 21 empty bands) and 8.5 min (48 empty bands) on 4 vCPUs (AMD EPYC).", "Together these used 44 vCPU-minutes."]}}